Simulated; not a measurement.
{"formula": "MgNiO2", "space_group": "R-3m", "property": "Bader charges", "method": {"name": "r²SCAN+U (U = 2.4 eV on Ni), with Bader's analysis of the density", "program": "our DFT code", "known_error": "In our tests on over 100 crystals, our DFT code's and VASP's mean charges of an element differed by 0.01 e in the median, and by about 0.3 e at most, in perchlorates, where our DFT code's match a calculation with all the electrons."}, "notes": ["A Bader charge is not an oxidation state: in a salt it's usually smaller, and in an alloy it also counts how the atoms share the space.", "Our own script averages the atoms' charges, and gives any maximum of the density on a bond between two like atoms of a non-metal or metalloid to those atoms.", "The remaining notes are on the crystal's structure and ground state.", "In our tests on oxides of divalent Mn or Ni, the gap in r²SCAN with a U was mostly too narrow, by up to 1.8 eV.", "r²SCAN+U can choose the wrong magnetic order, or give one to a crystal that really has none."], "structure": {"cell": {"a": 2.976, "c": 14.412}, "sites": [["Mg", "3a", 0, 0, 0], ["Ni", "3b", 0, 0, 0.5], ["O", "6c", 0, 0, 0.251]], "relaxed_in": "r²SCAN+U (U = 2.4 eV on Ni)", "starting_structure": "a calculated one from the Open Quantum Materials Database"}, "values": {"mean_charges_e": {"Mg": 1.75, "Ni": 1.28, "O": -1.51}, "mean_basin_volumes_Å3": {"Mg": 4.4, "Ni": 8.5, "O": 12.0}}, "ground_state": {"method": "r²SCAN+U", "program": "our DFT code", "energy_above_hull_meV_per_atom": 10, "magnetic_order": "antiferromagnetic"}, "run_times": {"this_property": ["Our DFT code, r²SCAN+U single point with Bader charges (8 atoms, 675 k-points, spin-polarised): 16 s on 4 vCPUs (AMD EPYC)."]}}